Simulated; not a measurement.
{"formula": "PbUNbO6", "space_group": "P-31c", "property": "refractive index and optical absorption", "method": {"name": "r²SCAN+U by independent particles, moved to HSE06's gap, without excitons, local fields, phonons or spin–orbit coupling", "program": "dft", "known_error": "We have no test on magnets, and in our tests on 54 other crystals with direct gaps over 1.2 eV, it missed the refractive index measured below the gap by 3% on average."}, "notes": ["In a magnet one shift for all transitions is crude, and those within an ion's own shell, which colour many such crystals, are missing. With Pb and uranium, spin–orbit coupling could lower the edge by anything from almost nothing to about 1.2 eV, and no value from this spectrum is corrected for that. If p, d or f levels of Pb and uranium form a band edge, spin–orbit coupling mixes them, which can brighten a weak or forbidden transition, though not one that parity forbids, and can shrink the spread between polarisations. r²SCAN+U misplaces the f levels of uranium, so the transitions from or to them are unreliable.", "Spin–orbit coupling, which is left out, splits a partly filled f shell, and may change the gap and this spectrum markedly.", "The onsets share the error of HSE06's gap. We have no test on such magnets, and in our tests on four magnetic dioxides of actinides HSE06 missed the measured gap by 0.3 eV on average.", "The remaining notes are on the crystal's structure and ground state.", "The ground state's moments on uranium are the spins alone, without the orbital moments that spin–orbit coupling brings. The real moments on uranium, and their order, may be quite different, or they may vanish.", "In our tests on UO₂, CeO₂ and CeF₃, the gap in r²SCAN+U was about 1 to 3 eV too narrow (against the measured gaps in Chen and Kaltsoyannis, J. Phys. Chem. C 126, 11426, 2022; Lukens et al., Chemical Science, 2023; and Itoh et al., Journal of Luminescence, 2009).", "With spin–orbit coupling a gap in r²SCAN+U is usually too narrow, so it needn't be nearer the real one than the gap without.", "r²SCAN+U can choose the wrong magnetic order, or give one to a crystal that really has none."], "caution": "Some of these results are doubtful; see the notes after them.", "values": {"refractive_index_at_long_wavelengths": 2.17, "electronic_permittivity": 4.7, "refractive_index_at_589_nm": 2.24, "refractive_index_at_589_nm_by_polarisation": {"across c": 2.29, "along c": 2.13}, "birefringence_at_long_wavelengths": 0.154, "birefringence_at_589_nm": 0.166, "abbe_number": 23, "onset_of_direct_absorption_at_1_per_μm_eV": 4.08, "onset_above_band_gap_eV": 1.03, "onset_of_direct_absorption_at_10_per_μm_eV": 4.59, "direct_absorption_at_589_nm_per_μm": 0, "efficiency_of_an_ideal_solar_cell_0.5_μm_thick_by_direct_absorption_percent": 0.6}, "structure": {"cell": {"a": 5.624, "c": 10.285}, "sites": [["Pb", "2b", 0, 0, 0], ["U", "2c", "1/3", "2/3", 0.25], ["Nb", "2d", "2/3", "1/3", 0.25], ["O", "12i", 0.0202, 0.3842, 0.6449]], "relaxed_in": "r²SCAN+U (U = 1 eV on uranium)", "starting_structure": "a calculated one from the Alexandria database"}, "ground_state": {"method": "r²SCAN+U", "program": "dft", "energy_above_hull_meV_per_atom": 49, "magnetic_order": "ferromagnetic", "kind_of_order_is_decided_in_this_method": false}, "notes_on_the_results": {"notes": ["Every transition is moved up by 1.20 eV, which makes the least direct gap 3.28 eV, as in HSE06. The band gap in HSE06 is 3.05 eV, and without phonons nothing is absorbed between the two.", "The transition across r²SCAN+U's least direct gap, at M, is forbidden or nearly so: its Kane energy 2|p|²/m is under 0.01 eV. The first transition at that point whose mean Kane energy is 1 eV or more lies 1.73 eV higher.", "Direct absorption that is under 1 per μm, but can still matter in a thick piece, begins at the least direct gap of 3.28 eV.", "Some polarisation reaches 1 per μm at 3.80 eV, but from 3.88 to 4.05 eV none does, and only at 4.29 eV do they all. By axis, it is first reached at 4.29 eV across c and 3.80 eV along c. In between, the strongest absorption falls back to 0.08 per μm, at 3.98 eV.", "Up to 10 eV, the mean ε₂, smoothed by 0.1 eV, has peaks of 6.6 at 6.1 eV and 6.2 at 7.9 eV.", "Sunlight (AM1.5G) offers 1.6 mA/cm² above the band gap of 3.05 eV, of which a film 500 nm thick on a mirror, with no reflection at its front, absorbs 0.2 by direct transitions. With only the radiative loss of a perfect absorber with that gap, a film's efficiency would be 0.6%.", "A weaker band lies below the main absorption, and the onset at 1 per μm may be either's.", "The remaining notes are on the crystal's structure and ground state.", "The magnetic order is undecided, since the lowest states are too close to rank with confidence.", "The gap depends on the order: in r²SCAN+U and on the same k-points, another state, with opposed spins and no net moment, has a gap that is 0.10 eV wider."]}, "run_times": {"this_property": ["HSE06 single point, 2 runs (18 atoms, 32 k-points, spin-polarised): 61 to 84 s each on 16 vCPUs (Intel Xeon).", "PBEsol+U single point, 2 runs (18 atoms, 12 k-points, spin-polarised): 12 to 14 s each on 4 vCPUs (Intel Xeon).", "PBEsol+U search for the lowest filling of the orbitals (18 atoms, 12 k-points, spin-polarised, light settings): 35 s on 4 vCPUs (Intel Xeon).", "r²SCAN+U single point with independent-particle optics, 2 runs (18 atoms, 196 k-points, spin-polarised): 41 s (1 k-point for the optics, 61 empty bands) and 20 min (93 empty bands, k·p interpolation between the k-points) on 16 vCPUs (Intel Xeon).", "Together these used 6.3 vCPU-hours."]}}